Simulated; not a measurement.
{"property": "binding of a point defect to a dislocation", "host": "Si", "host_structure": "diamond-cubic", "dislocation": "Frank partial of vacancy type", "burgers_vector": "1/3⟨111⟩, 3.14 Å long", "line": "⟨110⟩", "fault_plane": "{111}", "form": "5/7 ring, with every atom fourfold (rings as seen along the line), which in r²SCAN lies 0.07 eV/Å above the lowest form found", "defect": "Ge in place of Si", "series": ["Substitutes for Si, and its vacancy, at the Frank partial of vacancy type in Si, by defect", "Ge in place of Si at the dislocations of Si, by dislocation", "Substitutional Ge at the Frank partial of vacancy type in diamond-cubic elements, by host"], "definition": "The defect's energy in the perfect crystal less that at its best place found at the core, each over the same cell without it, so that a positive value means attraction. The defect is defined by the atoms added and removed, and may take any shape. The main value has the Fermi level at the middle of each method's own gap, and on each side the charge that HSE06 makes stable there, among those found. The cores' own bands keep their filling.", "cell": "A periodic cell of 616 atoms, 15.4 Å long along the line, has two straight dislocations of opposite sign, joined by a ribbon of intrinsic stacking fault. Each lies 16 Å from the nearest other, and the cell was strained to cancel its mean stress, except along the line. One dislocation takes the defect.", "method": "Plane-wave PAW DFT in our DFT code, at 0 K, with no vibrations or spin–orbit coupling. Every run has a cutoff of 330 eV (the middle of its fade, and below the program's default for many elements) and Gaussian smearing of 0.01 eV. r²SCAN relaxed the structures, at its own lattice. The values in HSE06 and a dielectric-dependent r²SCAN hybrid (8.5% exact exchange, which is 1/ε∞ in r²SCAN) are single points on those. Each supercell's energy follows our DFT code's search for lower electronic states, magnetic ones included. The reference is a perfect supercell of 576 atoms with the same length along the line. Forces are under 0.02 eV/Å, at the k-point (¼, ¼, ¼). Charged cells have Kumagai and Oba's correction, with r²SCAN's static permittivity (a mean of 11.7), and the two cells are aligned by the potential at the atoms farthest from the cores. A charge counts only where our own test finds its carriers bound to the defect, and not spread through the cell or along a core. A carrier that only a hybrid's own relaxation would trap is missed.", "search": "At the core the learned potential PET-MAD made 65 relaxations, from unlike sites and from random leaps. At each charge of the main search another learned potential relaxed 45 starts. DFT relaxed 12 structures: the lowest of those and some sites picked for their strain or bonding, and at other charges its own lowest and some with a bond opened. The perfect crystal was searched likewise, with 3 in DFT.", "known_errors": "This kind of calculation missed its small check against measurements. In Si, r²SCAN binds neutral O 44% and neutral B 90% more strongly than measured, and neutral Au 53% more weakly, though measurements average over sites. A weaker check of sites, mostly against images of nitride alloys, passed with 9 of 10: in eight cases in GaN, AlN and diamond (four from one experiment) r²SCAN puts the solute on the observed side of the core, as its size alone would, and in GaN it picks the dislocation that gathers more Al, but not the one that gathers more Mg. Binding energies in other hosts, and the charge levels, are unchecked. In 15 repeats, a cell with 1.8 times the atoms changed r²SCAN's binding by 0.025 eV (3%) on average, and by up to 0.08 eV (20%) for a charged dopant in GaAs. In 5, a longer line changed it by 0.016 eV (1%) on average. In 29 random cases, two searches from different seeds, one twice as wide and neither with exchanges of atoms, gave main values within 0.05 eV in 25. For a vacancy and an interstitial in SiC they differed by 0.6 and 0.7 eV (19 and 66%). In 6 cases the energy at some charge differed by over 0.1 eV, so the other charges and the levels are less sure. On 67 bindings in 14 semiconductors, r²SCAN in VASP differed by 0.024 eV (2%) on average, and at most by 0.18 eV (43%), for Cu in InP. That leaves out five in which VASP ended in another spin state, and those in which it gave no value. In 58 tests of r²SCAN, PBEsol and RPBE on small cells, these settings gave forces within 0.5% of those at 600 eV with the default cores.", "charge": {"at_the_core": 0, "in_the_perfect_crystal": 0}, "binding_energy_eV": {"r²SCAN": 0.13, "HSE06": 0.15, "dielectric-dependent r²SCAN hybrid": 0.13}, "agreement": "All find attraction. They span 0.02 eV, or 15% of their mean size.", "by_charge": {"+2": {"r²SCAN at the core": "leaves holes in a band", "r²SCAN in the perfect crystal": "leaves holes in a band"}, "0": {"r²SCAN at the core": "4 Si at 2.42–2.60 Å, 0.0 μB", "r²SCAN in the perfect crystal": "4 Si at 2.39 Å, 0.0 μB", "binding_eV": {"r²SCAN": 0.13, "HSE06": 0.15}}, "−2": {"r²SCAN at the core": "leaves electrons in a band", "r²SCAN in the perfect crystal": "leaves electrons in a band"}}, "charge_levels": {"about": "Transitions between the charges that count, in eV above the perfect crystal's valence edge, so with no shallow, hydrogen-like ones. HSE06 has only the charges that r²SCAN makes stable in or near its gap, at the core or in the crystal. The core's are given only within the window in which the clean core stays neutral, as judged by the clean array's bands and by opening a bond to trap two carriers.", "r²SCAN": {"crystal's_gap": 0.77, "in_the_perfect_crystal": "none found", "window": [0.15, 0.54], "at_the_core": "none found", "binding_eV_with_the_Fermi_level_at_the_window's_ends": [0.13, 0.13]}, "HSE06": {"crystal's_gap": 1.15, "in_the_perfect_crystal": "none found", "window": [0.17, 0.92], "at_the_core": "none found", "binding_eV_with_the_Fermi_level_at_the_window's_ends": [0.15, 0.15]}}, "by_place": {"about": "r²SCAN's binding at each unlike place that it relaxed, with the charge 0 there and in the perfect crystal.", "columns": ["x from the core's middle (Å)", "y", "the clean site's volume (% over the crystal's)", "nearest atoms", "binding (eV)"], "rows": [[2.6, 2.6, 9.8, "4 Si at 2.42–2.60 Å", 0.13], [2.8, 0.1, 4.9, "4 Si at 2.41–2.59 Å", 0.09], [1.8, -1.0, 5.8, "4 Si at 2.41–2.52 Å", 0.08], [-7.3, 10.8, 0.2, "4 Si at 2.38–2.42 Å", 0.0, "between the dislocations"], [-0.3, -0.1, -3.4, "4 Si at 2.36–2.45 Å", -0.01], [-3.2, 0.9, -10.0, "4 Si at 2.31–2.34 Å", -0.13]]}, "structures_in_r²SCAN": {"about": "Of the main states. Atoms are given in Å from the guest, with z along the line, and at the core y normal to {111}. The crystal's nearest neighbours are 2.36 Å apart. A Löwdin charge depends on its basis, and suits only a comparison of the two places.", "clean_core": {"period_ang": 3.85, "in_7.70_ang_of_line": {"rings_of_3_4_5_or_7_atoms": {"5": 4, "7": 6}, "atoms_without_their_four_usual_neighbours": {}}, "shortest_and_longest_bonds_ang": {"Si–Si": [2.26, 2.56]}, "least_and_greatest_bond_angle_deg": [85, 134]}, "at_the_core": {"ang_from_the_core's_middle": 3.7, "side": "away from the extra half-plane (stretched)", "clean_site's_Voronoi_volume_percent_over_the_crystal's": 9.8, "clean_site's_neighbours": {"Si": 4}, "electron's_potential_energy_at_the_clean_site_over_the_far_atoms'_eV": -0.42, "nearest_atoms": "4 Si at 2.42–2.60 Å", "ang_off_its_site": 0.01, "host_atoms_that_moved_over_0.3_bonds": 0, "Lowdin_charge_e": -0.07, "moment_added_to_the_cell_muB": 0.0, "atoms": ["Ge 0.00 0.00 0.00", "Si -1.01 1.09 -1.91", "Si 2.31 0.77 -0.01", "Si -1.01 1.09 2.00", "Si 0.12 -2.58 -0.30", "Si -3.31 0.78 -1.65", "Si 0.00 0.01 3.86", "Si 0.00 0.01 -3.86", "Si 3.43 -0.07 1.90", "Si 2.31 3.18 0.03", "Si 3.43 -0.07 -1.95", "Si -0.90 -3.57 1.58", "Si -3.50 -1.51 -1.33", "Si -3.31 0.78 2.21", "Si -2.93 -2.76 0.65", "Si -0.99 3.50 -1.84", "Si 2.36 -3.33 -0.18", "Si -0.99 3.51 2.02"]}, "in_the_perfect_crystal": {"nearest_atoms": "4 Si at 2.39 Å", "ang_off_its_site": 0.0, "host_atoms_that_moved_over_0.3_bonds": 0, "Lowdin_charge_e": -0.08, "moment_added_to_the_cell_muB": 0.0, "relaxation_volume_from_the_cell's_pressure_ang3": 2.2, "atoms": ["Ge 0.00 0.00 0.00", "Si 1.13 -0.80 1.95", "Si 1.13 -0.80 -1.95", "Si 0.00 2.39 0.00", "Si -2.26 -0.80 0.00", "Si 0.00 0.00 3.86", "Si 0.00 0.00 -3.86", "Si -3.34 0.00 -1.93", "Si -3.34 0.00 1.93", "Si 1.11 -3.15 1.93", "Si 1.11 -3.15 -1.93", "Si 3.34 0.00 1.93", "Si 3.34 0.00 -1.93", "Si 2.23 3.15 0.00", "Si -1.11 3.15 -1.93", "Si -2.23 -3.15 0.00", "Si -1.11 3.15 1.93"]}}, "run_times": ["r²SCAN relaxation of the host alone in the dipole's cell, with a search for lower electronic states, in our DFT code (616 atoms): 462 s on 32 vCPUs (AMD EPYC).", "a search of a defect's sites and shapes, with the learned potential PET-MAD, 2 runs (576 to 616 atoms): 204 to 219 s each on 16 vCPUs (AMD EPYC).", "r²SCAN relaxation of the defect in the dipole's cell, with a search for lower electronic states, in our DFT code, 12 runs (616 atoms): 29 to 49 s each on one H100.", "relaxations with a learned potential, and not DFT, 6 runs (576 to 616 atoms): 3 to 9 s each on one shared H100.", "HSE06 single point of the defect in the dipole's cell, with a search for lower electronic states, in our DFT code (616 atoms): 54 s on one H100.", "HSE06 single point of the host alone in the dipole's cell, with a search for lower electronic states, in our DFT code (616 atoms): 51 s on one H200.", "r²SCAN relaxation of carriers that the clean core traps, in the dipole's cell, with a search for lower electronic states, in our DFT code, 2 runs (616 atoms): 401 to 707 s each on 32 vCPUs (AMD EPYC).", "dielectric-dependent r²SCAN hybrid single point of the defect in the dipole's cell, with a search for lower electronic states, in our DFT code (616 atoms): 70 s on one H100.", "dielectric-dependent r²SCAN hybrid single point of the host alone in the dipole's cell, with a search for lower electronic states, in our DFT code (616 atoms): 67 s on one H200.", "r²SCAN relaxation of the host alone in the perfect supercell, with a search for lower electronic states, in our DFT code (576 atoms): 321 s on 32 vCPUs (AMD EPYC).", "r²SCAN relaxation of the defect in the perfect supercell, with a search for lower electronic states, in our DFT code, 3 runs (576 atoms): 422 to 537 s each on 32 vCPUs (AMD EPYC).", "HSE06 single point of the defect in the perfect supercell, with a search for lower electronic states, in our DFT code (576 atoms): 42 s on one H200.", "HSE06 single point of the host alone in the perfect supercell, with a search for lower electronic states, in our DFT code (576 atoms): 47 s on one H100.", "dielectric-dependent r²SCAN hybrid single point of the defect in the perfect supercell, with a search for lower electronic states, in our DFT code (576 atoms): 61 s on one H200.", "dielectric-dependent r²SCAN hybrid single point of the host alone in the perfect supercell, with a search for lower electronic states, in our DFT code (576 atoms): 56 s on one H200."]}